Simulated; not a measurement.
{"formula": "Co3NiAl4", "space_group": "P4/mmm", "property": "magnetic ground state among collinear orders", "method": {"name": "r²SCAN", "program": "dft", "known_error": "On metals of V to Ni other than oxides and halides in our tests, it told rightly whether a magnet has a net moment or is an antiferromagnet in 82 of 96, made strong magnets' net moments 14% too large on average, and gave moments to 13 of 22 that have no magnetic order. Its competing phases and elements may have used any of our builds. Put on one zero, their energies agreed within 0.13 meV per atom in nine of ten, but about one magnetic run in fifty ended in another state."}, "notes": ["The moments are spins alone, and a site's is that within a sphere whose radius is about 0.4 of its atom's shortest bond.", "A label such as Co1 counts that element's sites, in the structure's order.", "r²SCAN puts the magnetic metals Cr, Fe and Co too low in energy beside many of their compounds, so one that has been made can seem unstable, most of all where that element is among its competing phases.", "Plain r²SCAN's moments in the antiferromagnetic metals that we tested were about right where the measured ones are large, but 1 to 2 μB too high where those are about 2 μB or less. Plain r²SCAN also gives moments, small or large, to many metals that have no magnetic order."], "caution": "Some of these results are doubtful; see the notes after them.", "values": {"magnetic_order": "antiferromagnetic", "kind_of_order_is_decided_in_this_method": true, "net_moment_μB_per_formula_unit": 0.0, "site_moments_μB": {"Co1": [0.6, -0.6], "Co2": [0.73, -0.73], "Ni": [0.12, -0.12]}, "list_of_orders": [{"order": "the ground state's order (spins opposed in none of the Co1–Co2 pairs at 2.83 Å, half of the Co1–Co1 pairs at 2.84 Å, half of the Co2–Co2 pairs at 2.84 Å, none at 5.66 Å and none at 5.69 Å)", "energy_meV_per_magnetic_atom": -4.6}, {"order": "parallel spins (0.2 to 0.7 μB on Co)", "energy_meV_per_magnetic_atom": 0}, {"order": "spins opposed in 1/4 of the Co2–Co2 pairs at 2.84 Å, none at 5.66 Å and 2/5 at 5.69 Å (0.7 μB on only 2/3 of the Co)", "energy_meV_per_magnetic_atom": 7.6}, {"order": "spins opposed in all of the Co1–Co2 pairs at 2.83 Å, none of the Co1–Co1 pairs at 2.84 Å, none of the Co2–Co2 pairs at 2.84 Å, none at 5.66 Å and 1/5 at 5.69 Å", "energy_meV_per_magnetic_atom": 14.6}]}, "structure": {"cell": {"a": 2.846, "c": 11.359}, "sites": [["Co", "1a", 0, 0, 0], ["Co", "2g", 0, 0, 0.2507], ["Ni", "1b", 0, 0, 0.5], ["Al", "2h", 0.5, 0.5, 0.1243], ["Al", "2h", 0.5, 0.5, 0.3725]], "relaxed_in": "r²SCAN", "starting_structure": "a calculated one from the Alexandria database"}, "ground_state": {"method": "r²SCAN", "program": "dft", "energy_above_hull_meV_per_atom": 5}, "notes_on_the_results": {"notes": ["By their coarse meshes of k-points, the list's energies can be several meV off.", "Spins are opposed in half of the Co1–Co1 pairs at 2.85 Å and in half of the Co2–Co2 pairs at 2.85 Å. The spins form alternating (100) layers, 2.8 Å apart.", "This is the lowest state found from 15 collinear starts. The list's distances and energies, per Co, are from rougher runs with fewer k-points, on the structure relaxed from parallel spins. With the two compared states relaxed and with the full k-points, this state lies 13.1 meV per Co below parallel spins. The list leaves out further states, from +8.6 up.", "In its magnetic order, a distortion strains the crystal by up to 1.2%, which is averaged out in the structure that is given."]}}